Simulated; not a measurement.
{"formula": "LaCuMgFeO6", "space_group": "Pc", "property": "surface energy and band edges", "of": {"face": "(0 0 1)", "terminations": ["O, with LaMg at 0.22 Å, O at 0.42 Å and 2 O at 1.69 Å beneath it as cut", "2 O, with CuFe at 0.44 Å, 2 O at 0.90 Å and O at 2.17 Å beneath it as cut"]}, "method": {"name": "r²SCAN on a slab, with HSE06 for the band edges that are marked so", "program": "dft"}, "notes": ["The cut breaks 11.0 La–O (2.44 to 2.78 Å), 7.3 Mg–O (2.23 to 2.24 Å), 3.7 Cu–O (2.28 Å) and 3.7 Fe–O (1.81 Å) bonds per nm², for the two new faces together.", "The slab's two sides differ, so its energy and stress are their means, and any pair of numbers is in the order of the terminations.", "The slab is bare and stoichiometric. A learned potential (PET-OMat) chose its cut and starting positions, from which r²SCAN relaxed it, with its middle held.", "The remaining notes are on the crystal's structure and ground state.", "r²SCAN binds monovalent Cu in oxides too weakly against divalent Cu and the metal, by about 0.1 eV for each Cu atom in our test against measurement. So it makes Cu₂O unstable against CuO and Cu, though the real one is stable.", "r²SCAN can choose the wrong magnetic order, or give one to a crystal that really has none."], "caution": "Some of these results are doubtful; see the notes after them.", "values": {"mean_surface_energy_J_per_m2": null, "ionisation_energy_eV": null, "electron_affinity_eV": null}, "structure": {"cell": {"a": 5.151, "b": 5.315, "c": 9.368, "beta": 123.4}, "sites": [["La", "2a", 0, 0.2164, 0], ["Cu", "2a", 0.2421, 0.2442, 0.7491], ["Mg", "2a", 0.4528, 0.3064, 0.4957], ["Fe", "2a", 0.7417, 0.2567, 0.2518], ["O", "2a", 0.0365, 0.4899, 0.8118], ["O", "2a", 0.0922, 0.0538, 0.3064], ["O", "2a", 0.4296, 0.4921, 0.1982], ["O", "2a", 0.4907, 0.0386, 0.6898], ["O", "2a", 0.5831, 0.293, 0.0255], ["O", "2a", 0.8261, 0.2369, 0.472]], "relaxed_in": "r²SCAN", "starting_structure": "a calculated one from the Alexandria database", "slab": {"atoms": 120, "thickness_A": 23.5, "surface_cell": {"a": 5.31, "b": 10.3, "gamma": 90.0}}}, "ground_state": {"method": "r²SCAN", "program": "dft", "energy_above_hull_meV_per_atom": 81, "magnetic_order": "antiferromagnetic"}, "notes_on_the_results": {"notes": ["Those differ slightly, which adds to the error of any difference between the runs, and can by itself fail a check.", "The slab, or the cell that it's set against, may not have kept the crystal's state of spins and orbitals, since the slab has under a quarter of that cell's gap. So its figures are unreliable, and none is given as a value.", "In r²SCAN+U (U = 2.5 eV on Fe) the crystal has a gap of 0.22 eV. Here it's relaxed and cut without the U, which our slabs keep only for closed shells, or for magnets with a clear gap. The slab's d or f electrons may still have settled in other orbitals than the crystal's, which isn't checked directly.", "The remaining notes are on the crystal's structure and ground state.", "In rougher runs, whose k-points may differ, another magnetic order lies only 3.5 meV per Cu or Fe atom above the one that is given, and has a gap in r²SCAN that is about 0.3 eV narrower.", "Without a U, the gap in r²SCAN of a compound with moments on an open d shell can be several times too narrow."], "on_the_method": {"known_error": "None applies, since it gives no value."}}, "run_times": {"this_property": ["The learned potential PET-OMat, first guess at the structure, which DFT may not use (40 atoms): 11 s on 4 vCPUs (Intel Xeon).", "The learned potential PET-OMat, screening and relaxations of candidate slabs, 5 runs: from 7 s (at most 96 atoms) to 10 min (at most 200 atoms, 11 faces) on 16 vCPUs (AMD EPYC), summing to 17 min.", "r²SCAN single point, 20 runs (spin-polarised): from 57 s (40 atoms, 90 k-points) to 18 min (240 atoms, 6 k-points, cell with vacuum) on 16 vCPUs, summing to 2.1 h.", "r²SCAN single point, 6 runs (spin-polarised, cell with vacuum): from 5.0 min (120 atoms, 66 k-points) to 24 min (240 atoms, 24 k-points) on 32 vCPUs, summing to 71 min.", "r²SCAN relaxation in a fixed cell, 10 runs (spin-polarised, cell with vacuum): from 4.5 min (120 atoms, 9 k-points, 8 steps) to 15 min (80 atoms, 28 k-points, 11 steps) on 16 vCPUs, summing to 1.7 h.", "r²SCAN relaxation in a fixed cell, 4 runs (spin-polarised, cell with vacuum): from 7.0 min (240 atoms, 6 k-points, 5 steps) to 25 min (240 atoms, 12 k-points, 5 steps) on 32 vCPUs, summing to 52 min.", "r²SCAN single point with band energies (240 atoms, 24 k-points, bands at 14 k-points, spin-polarised, cell with vacuum): 19 min on 32 vCPUs (AMD EPYC).", "r²SCAN single point with band energies, 5 runs (spin-polarised): from 16 s (40 atoms, 48 k-points, bands at 1 k-point) to 17 min (160 atoms, 9 k-points, bands at 14 k-points, cell with vacuum) on 16 vCPUs, summing to 45 min.", "HSE06 single point with band energies (40 atoms, 16 k-points, bands at 3 k-points, spin-polarised): 2.4 min on 16 vCPUs (Intel Xeon).", "HSE06 single point, 3 runs (spin-polarised, cell with vacuum): from 8.4 min (80 atoms, 8 k-points) to 33 min (120 atoms, 4 k-points) on 16 vCPUs, summing to 55 min.", "r²SCAN relaxation in a fixed cell (120 atoms, 9 k-points, spin-polarised, cell with vacuum, 12 steps): 3.8 h on 16 vCPUs (Intel Xeon).", "Together these used 228 vCPU-hours.", "These runs were for 6 cuts of its faces together."]}}